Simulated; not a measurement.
{"formula": "MgSiP2", "space_group": "I-42d", "property": "relaxed structure and ground state", "method": {"name": "r²SCAN+rVV10", "program": "dft", "in_general": "The crystal is relaxed with density functional theory in a plane-wave PAW code, using r²SCAN+rVV10, with spin. That is r²SCAN, a meta-GGA functional, with the nonlocal rVV10 term for dispersion forces. DFT starts from a learned potential's guess (PET-MAD or PET-OMat) where that lies near the starting structure, and from the starting structure too where the guess goes far. A few collinear magnetic orders are tried wherever a moment survives, and the relaxation keeps the starting symmetry unless such an order lowers it. All this is at 0 K, for perfectly ordered crystals, without zero-point energy, spin–orbit coupling or a Hubbard U."}, "structure": {"cell": {"a": 5.715, "c": 10.152}, "sites": [["Mg", "4a", 0, 0, 0], ["Si", "4b", 0, 0, 0.5], ["P", "8d", 0.2924, 0.25, 0.125]], "relaxed_in": "r²SCAN+rVV10", "starting_structure": "a calculated one from the Open Quantum Materials Database", "before_relaxation": {"space_group": "I-42d", "cell": {"a": 5.737, "c": 10.253}, "sites": [["Mg", "4a", 0, 0, 0], ["Si", "4b", 0, 0, 0.5], ["P", "8d", 0.2911, 0.25, 0.125]]}}, "values": {"volume_Å3_per_atom": 20.73, "density_g_per_cm3": 2.29, "formation_energy_eV_per_atom": -0.518, "cohesive_energy_eV_per_atom": 3.95, "band_gap_eV": 1.55, "least_direct_gap_eV": 1.55, "magnetic_order": "none"}, "notes_on_the_results": {"notes": ["Relaxed MgSiP₂: space group I-42d, 8 atoms in the primitive cell, 20.73 Å³ per atom, 2.29 g/cm³", "Neighbours: Mg has 4 P at 2.54 Å [MgP₄ tetrahedron, angles 104 to 120°]. Si has 4 P at 2.25 Å [SiP₄ tetrahedron]. P has 2 Si at 2.25 Å (116° apart) and 2 Mg at 2.54 Å. The shortest Mg–Mg distance is 3.82 Å, Mg–Si 3.82 Å and Si–Si 3.82 Å.", "Formation energy: −0.518 eV per atom, from hcp Mg (space group P6_3/mmc), Si (space group Fd-3m) and black P (space group Cmce; measured enthalpies start from red P or else from white P, which lies higher).", "Magnetism: no moments survive from a start with parallel spins.", "Band gap (r²SCAN+rVV10): 1.55 eV, direct, at Γ."]}, "run_times": {"this_calculation": ["r²SCAN+rVV10 single point, 2 runs (8 atoms): 24 s (245 k-points) and 44 s (75 k-points, spin-polarised) on 4 vCPUs (Intel Xeon).", "r²SCAN+rVV10 relaxation (8 atoms, 75 k-points, 4 steps): 66 s on 4 vCPUs (Intel Xeon).", "r²SCAN+rVV10 single point with band energies, 2 runs (8 atoms, 75 k-points): 19 s (bands at 3 k-points) and 26 s (bands at 59 k-points) on 4 vCPUs (Intel Xeon).", "Together these used 12 vCPU-minutes."]}}